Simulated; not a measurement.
{"material": "amorphous Al₆₃Ca₃₇ oxide", "family": "silicate glasses and oxynitrides", "design": {"base": "Al", "second": "Ca", "second_percent": 37, "third": null, "third_percent": 0, "fourth": null, "fourth_percent": 0, "nitrogen": 0}, "nominal_atomic_percent": {"Al": 27.21, "Ca": 15.98, "O": 56.8}, "method": "One cell of this glass, which learned potentials quenched from the melt and DFT then relaxed. One cell's values scatter about the glass's. Springs kept the hot anions from pairing. So fast a quench leaves more disorder than a real glass has, and the composition may really crystallise or unmix. VASP then calculated the cells in r²SCAN+rVV10 at one k-point, without spin. A cell counts as relaxed if no force is over 0.15 eV/Å. A learned potential proposes how the ions follow a strain or a field, and directions in which it slides are pinned. That can leave one cell's modulus a fifth too high. The moduli are Voigt's averages, an upper bound. Neighbours are counted within 1.32 times the cation's usual distance to its three nearest anions, and their means are over the cations. The mean bond length averages each kind of bond's median. The formation energy is from the elements' crystals and molecules, whose runs had their own cutoff and k-meshes, with no correction. The electrons' responses are plain r²SCAN's. The spectrum is of independent electrons on a finer mesh, with the empty bands raised by HSE06's shift. Tauc's line is fitted where α is 30,000 to 200,000 per cm, and no gap is given where it ends well below the cells' lowest transitions. The index is at 633 nm, from ε∞ in a finite field, with that spectrum's dispersion.", "check_against_measurements": {"summary": "Against measurements on dense films and bulk glasses of oxides and oxynitrides, this method's mean error, and its root-mean-square error in a change, were: density 1% low and 5% (45 cases); Young's modulus 18% low and 21% (29 cases); index 1% high and 3% (34 cases); dielectric constant κ 3% low and 37% (76 cases); Tauc gap 13% low and 23% (31 cases, and 1 with no value). Over amorphous materials of all sorts, they were 1% high and 2% for 50 bond lengths, and 1% high and 13% for 53 coordination numbers. No formation energy or thermal conductivity was compared.", "properties": {"density": {"bar": "met", "least_change_taken_as_resolved": "12%"}, "Young's modulus": {"bar": "missed, with an error in a change of 21% (23% among films), against a bar of 11% and 64% for predicting no change", "least_change_taken_as_resolved": "26%"}, "refractive index": {"bar": "missed, with an error in a change of 4.1% among films, against a bar of 3.5% and 19% for predicting no change", "least_change_taken_as_resolved": "7%"}, "dielectric constant κ": {"bar": "missed, with an error in a change of 37% (45% among films), against a bar of 15% and 90% for predicting no change", "least_change_taken_as_resolved": "57%"}, "Tauc gap": {"bar": "missed, with an error in a change of 23%, against a bar of 9% and 39% for predicting no change", "least_change_taken_as_resolved": "26%"}, "mean bond length": {"bar": "missed, with an error in a change of 2.7% among films, against a bar of 2% and 22% for predicting no change", "least_change_taken_as_resolved": "4%"}, "mean coordination number": {"bar": "missed, with an error in a change of 13% (15% among films), against a bar of 10% and 69% for predicting no change", "least_change_taken_as_resolved": "17%"}}}, "atoms_in_the_cell": {"Al": 26, "Ca": 16, "O": 55}, "density_g_per_cm3": 3.027, "youngs_modulus_gpa": 105.082, "mean_coordination": 4.952, "mean_bond_length_angstrom": 2.08, "formation_energy_ev_per_atom": -3.273, "static_dielectric_constant": 9.392, "refractive_index": 1.708, "tauc_gap_ev": 5.458, "bulk_modulus_gpa": 85.129, "shear_modulus_gpa": 40.595, "electronic_dielectric_constant": 2.864, "hse06_gap_between_levels_at_gamma_ev": 5.01, "failures": [], "structure_from_the_learned_potential": {"cubic_cell_side_angstrom": 10.696, "positions_angstrom": {"Al": [[4.693, 4.76, 7.06], [10.258, 3.415, 3.971], [1.387, 3.951, 2.107], [0.314, 5.573, 10.315], [2.197, 8.054, 9.685], [2.599, 4.869, 4.693], [6.321, 1.65, 3.152], [10.006, 2.449, 0.558], [7.442, 9.72, 2.171], [1.786, 6.196, 7.283], [2.311, 9.978, 4.46], [4.608, 2.838, 9.25], [0.529, 7.638, 5.344], [3.157, 1.934, 3.309], [7.653, 9.155, 10.047], [1.271, 3.522, 8.784], [9.694, 8.252, 2.773], [7.106, 1.519, 0.102], [8.656, 6.067, 3.765], [7.028, 6.42, 6.48], [10.362, 2.281, 6.298], [6.497, 9.156, 7.035], [7.963, 6.552, 0.597], [7.625, 3.991, 1.973], [8.461, 0.484, 8.28], [4.997, 10.604, 9.281]], "Ca": [[4.937, 6.984, 9.368], [7.512, 4.117, 9.367], [8.66, 10.666, 5.283], [0.855, 10.035, 7.313], [2.176, 1.09, 10.576], [3.757, 8.401, 6.438], [4.209, 9.844, 1.971], [7.341, 3.684, 5.389], [9.292, 6.996, 8.326], [5.285, 7.417, 3.968], [0.019, 0.398, 2.76], [10.56, 9.396, 10.652], [4.63, 4.358, 1.699], [2.202, 7.164, 2.18], [5.412, 0.871, 5.884], [3.049, 2.251, 6.674]], "O": [[5.262, 6.406, 6.662], [2.888, 10.626, 6.024], [1.713, 9.734, 9.333], [4.039, 0.066, 0.003], [1.307, 5.325, 1.069], [2.836, 2.919, 9.31], [8.488, 9.15, 0.874], [8.804, 4.387, 3.26], [1.016, 4.512, 3.78], [0.987, 2.528, 7.39], [5.317, 3.31, 6.325], [2.808, 2.911, 1.849], [7.718, 7.938, 6.973], [6.842, 5.253, 1.018], [7.014, 0.726, 1.802], [10.645, 0.843, 0.507], [2.88, 7.257, 8.222], [4.728, 1.339, 8.252], [1.921, 6.551, 5.419], [3.387, 7.713, 0.261], [5.212, 9.107, 8.294], [4.705, 1.099, 3.42], [7.234, 6.1, 4.747], [2.958, 3.045, 4.614], [0.936, 5.229, 8.547], [6.648, 10.587, 10.013], [3.274, 8.654, 3.827], [9.624, 3.732, 5.665], [5.746, 2.657, 10.581], [9.205, 5.707, 10.341], [8.194, 1.837, 9.338], [9.961, 7.147, 4.242], [3.654, 5.594, 3.391], [7.79, 5.22, 7.455], [5.637, 9.173, 5.54], [5.035, 4.546, 8.808], [0.168, 3.491, 10.156], [8.609, 6.934, 2.209], [10.666, 2.863, 2.194], [2.197, 0.459, 3.142], [9.731, 0.833, 7.1], [7.145, 7.48, 10.007], [10.475, 1.677, 4.612], [0.368, 7.546, 7.081], [2.939, 4.77, 6.658], [0.715, 9.362, 5.011], [6.066, 8.737, 2.384], [8.299, 2.825, 0.869], [0.611, 7.333, 10.062], [8.773, 9.646, 3.351], [0.474, 8.757, 2.086], [7.22, 1.486, 4.622], [8.969, 9.584, 8.946], [7.205, 0.052, 7.123], [6.278, 3.367, 2.866]]}}, "structure_relaxed_by_dft": {"cubic_cell_side_angstrom": 10.684, "positions_angstrom": {"Al": [[4.682, 4.762, 7.053], [10.247, 3.417, 3.964], [1.395, 3.953, 2.106], [0.317, 5.565, 10.302], [2.197, 8.052, 9.671], [2.593, 4.86, 4.691], [6.312, 1.647, 3.15], [9.993, 2.452, 0.562], [7.438, 9.706, 2.164], [1.784, 6.194, 7.271], [2.315, 9.966, 4.447], [4.601, 2.834, 9.247], [0.534, 7.632, 5.341], [3.155, 1.929, 3.307], [7.639, 9.142, 10.035], [1.267, 3.515, 8.769], [9.687, 8.239, 2.767], [7.095, 1.522, 0.105], [8.655, 6.055, 3.766], [7.02, 6.412, 6.466], [10.346, 2.277, 6.288], [6.491, 9.138, 7.028], [7.954, 6.551, 0.594], [7.611, 3.99, 1.971], [8.448, 0.487, 8.268], [4.988, 10.588, 9.276]], "Ca": [[4.928, 6.963, 9.37], [7.505, 4.118, 9.356], [8.637, 10.635, 5.281], [0.864, 10.06, 7.302], [2.166, 1.088, 10.574], [3.755, 8.397, 6.428], [4.204, 9.823, 1.962], [7.32, 3.672, 5.384], [9.29, 6.994, 8.311], [5.278, 7.403, 3.955], [0.016, 0.399, 2.755], [10.547, 9.384, 10.637], [4.625, 4.361, 1.678], [2.203, 7.158, 2.185], [5.401, 0.854, 5.876], [3.055, 2.249, 6.676]], "O": [[5.253, 6.404, 6.65], [2.903, 10.618, 6.007], [1.712, 9.732, 9.319], [4.028, 0.073, 0.007], [1.321, 5.324, 1.063], [2.829, 2.914, 9.304], [8.481, 9.121, 0.871], [8.79, 4.374, 3.258], [1.012, 4.517, 3.775], [0.985, 2.497, 7.389], [5.304, 3.307, 6.321], [2.812, 2.907, 1.848], [7.721, 7.929, 6.949], [6.831, 5.251, 1.015], [7.011, 0.725, 1.802], [10.621, 0.842, 0.503], [2.884, 7.25, 8.215], [4.722, 1.333, 8.248], [1.922, 6.541, 5.408], [3.383, 7.722, 0.268], [5.209, 9.091, 8.29], [4.699, 1.087, 3.423], [7.223, 6.086, 4.736], [2.935, 3.032, 4.617], [0.933, 5.222, 8.531], [6.635, 10.573, 10.014], [3.275, 8.636, 3.821], [9.621, 3.741, 5.664], [5.731, 2.655, 10.584], [9.195, 5.706, 10.326], [8.168, 1.841, 9.319], [9.948, 7.146, 4.245], [3.649, 5.574, 3.381], [7.767, 5.21, 7.447], [5.635, 9.158, 5.528], [5.017, 4.542, 8.803], [0.17, 3.494, 10.147], [8.609, 6.914, 2.208], [10.661, 2.867, 2.191], [2.197, 0.452, 3.125], [9.711, 0.829, 7.084], [7.134, 7.468, 9.984], [10.451, 1.677, 4.6], [0.383, 7.545, 7.079], [2.928, 4.763, 6.655], [0.723, 9.356, 5.009], [6.063, 8.717, 2.371], [8.288, 2.821, 0.875], [0.614, 7.326, 10.044], [8.764, 9.634, 3.343], [0.484, 8.75, 2.085], [7.211, 1.477, 4.62], [8.953, 9.574, 8.934], [7.189, 0.049, 7.118], [6.264, 3.363, 2.862]]}}, "run_times": ["melt and quench on the learned potential PET-MAD-S 1.6 (with VASP's single points, to correct its pressure), 6 runs (97 to 102 atoms): 5,630 to 8,192 s each on 4 vCPUs (AMD EPYC, Intel Xeon).", "r²SCAN+rVV10 relaxation in VASP, 6 runs (97 to 102 atoms): 185 to 486 s each on 16 vCPUs (AMD EPYC, Intel Xeon).", "r²SCAN response to a field in VASP, 4 runs (97 to 102 atoms): 1,032 to 1,737 s each on 16 vCPUs (AMD EPYC).", "r²SCAN+rVV10 force constants in VASP, 4 runs (97 to 102 atoms): 427 to 1,226 s each on 16 vCPUs (AMD EPYC, Intel Xeon).", "r²SCAN+rVV10 elastic constants in VASP, 6 runs (97 to 102 atoms): 607 to 1,176 s each on 16 vCPUs (AMD EPYC, Intel Xeon).", "HSE06 levels in VASP, 4 runs (97 to 102 atoms): 119 to 206 s each on 16 vCPUs (AMD EPYC, Intel Xeon).", "r²SCAN optical spectrum in VASP, 4 runs (97 to 102 atoms): 523 to 919 s each on 16 vCPUs (AMD EPYC)."]}